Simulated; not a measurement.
{"material": "amorphous Sc₂Si₂O₇ on GaAs", "family": "amorphous insulators on silicon, germanium and other cubic channels", "design": {"channel": "GaAs", "host": "Si", "guest": "Sc", "share": 0.5, "nitrogen": 0}, "what": "band alignment of amorphous Sc₂Si₂O₇ and GaAs(001), as the mean of 10 stacks", "method": "A stack is periodic, with two abrupt interfaces on GaAs(001), and has no native oxide, interlayer, hydrogen or fixed charge. Both of the channel's faces end in Ga. The insulator has just enough extra anions to take the electrons of the faces' cut bonds. The insulator was melted and quenched between the faces by the learned potential PET-MAD, with every mass set to 25 u, under restraints that keep the channel whole, its back bonds free of anions, the anions apart and the film unpolarised. Then r²SCAN relaxed it for up to about eight steps at one k-point, with the channel's inner planes held, and lined up the two sides by the potentials at their atoms. The insulator's edges are medians over 6 cells of the glass alone, which PET-MAD quenched and r²SCAN relaxed. They are from PBE0 with 1/ε∞ of exact exchange, in one snapshot of PET-MAD's zero-point and 300 K vibrations. The channel's edges are HSE06's at r²SCAN's lattice, with the valence edge raised as spin–orbit coupling raises r²SCAN's. The code is our DFT code, but for the channel's lattice and spin–orbit shift and the glass's ε∞, which are VASP's. The optical permittivity is from r²SCAN in VASP.", "check_against_measurements": {"summary": "This method failed its check, against internal photoemission from one group on 12 channels and photoemission from seven groups on silicon. Between channels, a change in the insulator's conduction edge over the channel's valence edge was 0.68 eV off (root mean square), where 0.5 was allowed and predicting no change gives 0.70. A change of insulator was 0.69 eV off for electrons, against 0.64, and 0.87 for holes, against 0.92. Without silica, both were about twice as far off as predicting no change. Against internal photoemission, the conduction edges of insulators other than silica lay 0.5 eV too low on silicon, on average, and 0.5 eV too high on germanium. Barriers for holes were 0.7 eV too high on average, and Al₂O₃'s and HfO₂'s on silicon 0.9 to 2.3 eV too high. Nine of the alloy channels weren't compared, SiGe among them. The channel's gap, which the barrier for electrons subtracts, is unchecked, as are the density, the permittivity and the bonds.", "properties": {}}, "caveats": ["The potential feels no long-range field, and it sets where the ions near the interface end up, and so the interface's dipole. Melting eight pairs again in r²SCAN moved their mean barriers by up to 0.7 eV, and the standard errors leave that out.", "A stack has a gap if r²SCAN gives it over 0.3 eV at its one k-point. The others are averaged in, and the mean is unsound if they are the majority.", "By our own rule, a cell is partly crystallised if its cations' strongest Bragg peak is over half a perfect crystal's. Glassy ones have 0.15 to 0.4 of it, and some lie between.", "The hybrid's gaps of these glasses can miss those of real films by about 2 eV either way. Silica's is 9.9 eV against a measured 8.9 (Afanas'ev and Stesmans, 2000)."], "percent_of_stacks_with_a_gap": 100.0, "channel_gap_ev": 1.231, "values": {"electron_barrier_ev": 2.485, "hole_barrier_ev": 3.744, "insulator_gap_ev": 7.46, "density_g_cm3": 2.704, "optical_permittivity": 2.813}, "standard_errors_of_sampling": {"electron_barrier_ev": 0.124, "hole_barrier_ev": 0.135, "insulator_gap_ev": 0.111, "density_g_cm3": 0.018, "optical_permittivity": 0.021}, "standard_deviation_between_stacks_ev": 0.306, "with_the_glass_edges_from": {"r2scan": {"electron_barrier_ev": 1.555, "hole_barrier_ev": 2.068}, "hse06": {"electron_barrier_ev": 1.965, "hole_barrier_ev": 2.808}, "dielectric_dependent_pbe0_at_rest": {"electron_barrier_ev": 2.624, "hole_barrier_ev": 3.845}}, "partly_crystallised_but_counted_with_the_rest": {"stacks": "0 of 10", "cells_of_the_glass": "0 of 6"}, "definitions": "The barrier for holes is the channel's valence edge less the insulator's, and that for electrons is the insulator's conduction edge less the channel's. By our own rule, the glass's valence edge passes over one filled level for every 20 anions, which in oxides usually puts it 0.2 to 0.7 eV under the highest, and with nitrogen can put it further. Its conduction edge passes over up to as many empty levels that are spread over fewer than ten atoms.", "run_times": ["r²SCAN and HSE06 on the channel's crystal in our DFT code (8 atoms): 46 s on 16 vCPUs (Intel Xeon).", "melt, quench and vibrations of the glass with PET-MAD, 6 runs (110 atoms): 1,724 to 2,504 s each on 4 vCPUs (AMD EPYC).", "r²SCAN relaxation of the glass in our DFT code, 6 runs (110 atoms): 144 to 370 s each on 16 vCPUs (AMD EPYC, Intel Xeon).", "levels of the glass in our DFT code, once with HSE06 and twice with dielectric-dependent PBE0, 6 runs (110 atoms): 204 to 1,012 s each on 16 vCPUs (AMD EPYC).", "melt and quench of the insulator on the channel with PET-MAD, 10 runs (243 atoms): 618 to 1,673 s each on 16 vCPUs (AMD EPYC, Intel Xeon).", "r²SCAN relaxation of the stack in our DFT code, 10 runs (243 atoms): 191 to 976 s each on 16 vCPUs (AMD EPYC, Intel Xeon)."]}